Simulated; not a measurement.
{"formula": "CaPdAgGe2", "space_group": "I-4m2", "property": "surface energy and work function", "of": {"face": "(0 0 1)", "terminations": ["Ca, with Ge at 1.22 Å beneath it as cut", "Ge, with PdAg at 1.38 Å beneath it as cut"]}, "method": {"name": "r²SCAN on a slab", "program": "dft", "known_error": "In our r²SCAN tests, work functions were 0.2 eV too low on average and up to 0.7 (37 faces of 16 crystals), and five elements' mean surface energies within 21% of measurement; compounds' are untested."}, "notes": ["The surface stress is rough: in our test on one face of a metal, it went from 0.8 to 1.9 N/m with the mesh and the thickness.", "The cut breaks 21.3 Ca–Ge (3.30 Å), 10.7 Ca–Ag (3.38 Å), 10.7 Ca–Pd (3.38 Å) and 5.3 Ge–Ge (2.44 Å) bonds per nm², for the two new faces together.", "The slab's two sides differ, so its energy and stress are their means, and any pair of numbers is in the order of the terminations.", "The slab is bare and stoichiometric. A learned potential (PET-OMat) chose its cut and starting positions, from which r²SCAN relaxed it, with its middle held. A reconstruction may have been missed, and no other thickness was tried."], "values": {"mean_surface_energy_J_per_m2": 1.04, "work_function_eV": [2.64, 4.45], "mean_tensile_surface_stress_averaged_over_directions_N_per_m": -1.2, "outer_atoms_move_out_from_slab_middle_A": [{"Ca": -0.39}, {"Ge": -0.44}]}, "structure": {"cell": {"a": 4.33, "c": 10.39}, "sites": [["Ca", "2a", 0, 0, 0], ["Pd", "2c", 0, 0.5, 0.25], ["Ag", "2d", 0, 0.5, 0.75], ["Ge", "4e", 0, 0, 0.3826]], "relaxed_in": "r²SCAN", "starting_structure": "a calculated one from the Alexandria database", "slab": {"atoms": 30, "thickness_A": 15.6, "surface_cell": {"a": 4.33, "b": 8.66, "gamma": 90.0}}}, "ground_state": {"method": "r²SCAN", "program": "dft", "energy_above_hull_meV_per_atom": 44, "magnetic_order": "none"}, "notes_on_the_results": {"notes": ["Relaxing doubles the face's cell.", "Another cut of this face gives 1.06 J/m², as the mean of its two sides."]}, "run_times": {"this_property": ["The learned potential PET-OMat, first guess at the structure, which DFT may not use (5 atoms): 9 s on 4 vCPUs (AMD EPYC).", "The learned potential PET-OMat, screening and relaxations of candidate slabs, 4 runs (at most 112 atoms): from 36 s (1 face) to 2.3 min (12 faces) on 16 vCPUs, summing to 4.4 min.", "r²SCAN relaxation in a fixed cell, 5 runs (cell with vacuum): from 76 s (20 atoms, 81 k-points, 5 steps) to 3.0 min (40 atoms, 30 k-points, 5 steps) on 16 vCPUs (Intel Xeon), summing to 9.6 min.", "r²SCAN single point, 8 runs: from 23 s (10 atoms, 1,053 k-points) to 3.5 min (40 atoms, 63 k-points, cell with vacuum) on 16 vCPUs, summing to 12 min.", "r²SCAN single point, 2 runs (5 atoms): 2.5 min (2,873 k-points) and 3.1 min (2,025 k-points) on 4 vCPUs (Intel Xeon).", "Together these used 7.4 vCPU-hours.", "These runs were for 5 cuts of its faces together."]}}